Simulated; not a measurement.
{"formula": "AlN", "space_group": "P6_3mc", "property": "a dopant's or impurity's charge states, levels and formation energy", "of": {"defect": "Si on Al's site"}, "series": ["Guests on Al's site in AlN (P6_3mc)", "Si on Al's site in different crystals"], "results": {"r²SCAN": {"method": {"name": "r²SCAN supercell at one k-point, searched from several starting structures in PBEsol, corrected for its size, and set against HSE06's band edges, with the energies of the states that are stable or nearly so from a larger supercell of 156 atoms", "program": "VASP 6.6.1 for the supercells and the alignment of the band edges, and our DFT code for the host's permittivities, gap in HSE06 and competing phases, with our own scripts for the search, the relaxations and the size correction", "known_error": "As it's run here, 16 levels of single donors were 0.12 eV from measured ones on average, or 39% of their mean depth. It gave no value for 4 more, which may be the harder ones. The tests of the method as it's run here weren't blind: the calculation, and our rules for which values count, were refined after results on those cases had been seen, though nothing was fitted to them. With earlier builds and no larger supercell, a blind test missed our pass mark on 20 donors, whose depths were 0.15 eV from measured ones on average (75% of the mean depth). Formation energies were checked only for 8 interstitial 3d metals in Si, and were 0.43 eV (16%) from measured ones on average, and mostly too low.", "formation_energies": "They are VASP's, all lowered by 0.04 eV, which is our DFT code's difference from it on single points at a charge of +1, each with its own elements. That is because VASP's PAW files here are lighter."}, "values": {"host_band_gap_in_HSE06_eV": 5.6, "stable_charges": [1, 0], "transition_levels": [{"charges": "+1/0", "rests_on": "a hydrogen-like model with r²SCAN's band mass", "above_valence_band_eV": 5.53, "below_conduction_band_eV": 0.06, "kind": "shallow donor"}], "formation_energy_with_fermi_level_at_valence_band_top_eV": {"+1": -3.12, "0": 2.42, "-1": 8.28}, "formation_energy_with_fermi_level_in_mid_gap_eV": -0.32, "growth_for_these_energies": {"favours_the_defect": "most", "chemical_potentials_from_elements_at_0_K_eV": {"Si": 0.0, "Al": -1.02}, "in_equilibrium_with": ["elemental Si", "solid Si₃N₄ from the Materials Project"]}}, "bader_charges": {"method": "Bader's partition of r²SCAN's density in our DFT code, on VASP's structures and spins, in units of e. They are usually much smaller than formal charges.", "by_the_cell's_charge": {"+1": {"guest": 3.15, "atom_that_it_replaces": 2.5, "nearest_neighbours": [{"element": "N", "count": 4, "mean_charge": -2.47, "in_the_perfect_crystal": -2.5}]}}}, "second_code": {"method": "Our DFT code repeated the stable states in r²SCAN as single points on VASP's structures and spins, with its own PAW files and its own energies of the elements. It then searched each for a lower electronic state, with the spin free and the atoms held. The structures, the band edges, any change in a larger supercell and any hydrogen-like estimate are taken from the first calculation, so those aren't checked.", "formation_energy_from_the_elements_in_mid_gap": {"VASP_eV": 0.75, "dft_eV": 0.71, "difference_as_percent": -6.0}, "search_by_charge": {"+1": "It found no state more than 0.05 eV lower."}}}, "HSE06": {"method": {"name": "HSE06 supercell at one k-point, with the atoms relaxed from where r²SCAN left them after a search in PBEsol, and corrected for its size, with r²SCAN's changes of energy in a larger supercell of 156 atoms", "program": "Our DFT code, after the semilocal runs in VASP 6.6.1, with our own scripts for the search, the relaxations and the size correction", "known_error": "As it's run here, 19 levels of single donors were 0.10 eV from measured ones on average, or 32% of their mean depth. It gave no value for 1 more, which may be the harder ones. The tests of the method as it's run here weren't blind: the calculation, and our rules for which values count, were refined after results on those cases had been seen, though nothing was fitted to them. With an earlier build of VASP, no larger supercell and the atoms held, a blind test missed our pass mark on 20 donors, whose depths were 0.13 eV from measured ones on average (59% of the mean depth)."}, "values": {"host_band_gap_eV": 5.6, "stable_charges": [1, 0], "transition_levels": [{"charges": "+1/0", "rests_on": "a hydrogen-like model with r²SCAN's band mass", "above_valence_band_eV": 5.53, "below_conduction_band_eV": 0.06, "kind": "shallow donor"}]}}, "DD-RSH-CAM": {"method": {"name": "DD-RSH-CAM supercell at one k-point, with the atoms relaxed from where r²SCAN left them after a search in PBEsol, and corrected for its size, with r²SCAN's changes of energy in a larger supercell of 156 atoms", "program": "Our DFT code, after the semilocal runs in VASP 6.6.1, with our own scripts for the search, the relaxations and the size correction", "known_error": "As it's run here, 20 levels of single donors were 0.15 eV from measured ones on average, or 50% of their mean depth, and mostly too deep. The tests of the method as it's run here weren't blind: the calculation, and our rules for which values count, were refined after results on those cases had been seen, though nothing was fitted to them. With an earlier build of VASP, no larger supercell and the atoms held, a blind test missed our pass mark on 17 donors, whose depths were 0.19 eV from measured ones on average (79% of the mean depth)."}, "values": {"host_band_gap_eV": 6.4, "stable_charges": [1, -1], "transition_levels": [{"charges": "+1/-1", "above_valence_band_eV": 6.22, "below_conduction_band_eV": 0.17}]}}}, "agreement": "The functionals r²SCAN, HSE06 and DD-RSH-CAM agree that this defect can turn positive (a donor level), but not on whether it can also turn negative (an acceptor level): in r²SCAN and HSE06 it is stable at a charge of +1 and 0; in DD-RSH-CAM at +1 and −1. A level counts here however deep it is, and needn't dope the crystal. The one level that can be compared is (+1/0): r²SCAN and HSE06 make it shallow by the same hydrogen-like model, and differ by under 1% of the gap. These results aren't independent: the hybrids start from r²SCAN's structures and spins, or from each other's, and try no other charge, and r²SCAN takes HSE06's band edges.", "formation_energy_from_the_elements_in_mid_gap": {"about": "The guest comes from its element at 0 K, and any atom that it replaces returns to its own, so no compound limits their chemical potentials. The Fermi level is in the middle of HSE06's gap, and each method has its own lowest charge there. The elements have r²SCAN's structures and magnetic orders in each method, but for weak moments and moves worth under 0.05 eV, and any change that r²SCAN found in a larger supercell is added in each. Unless it's noted otherwise, the r²SCAN and rev-vdW-DF2 values are VASP's, shifted by our DFT code's difference from it on single points in r²SCAN. The HSE06 value comes from the same code and supercells as its levels, with no dispersion forces. The rev-vdW-DF2 value comes from single points in VASP on r²SCAN's structures and spins, at each charge within 0.5 eV of the lowest in r²SCAN. HSE06's and rev-vdW-DF2's formation energies haven't been checked against measurements.", "r²SCAN": {"program": "VASP, shifted towards our DFT code", "charge": 1, "energy_eV": 0.71}, "HSE06": {"program": "our DFT code", "charge": 1, "energy_eV": 0.68, "by_charge_with_fermi_level_at_valence_band_top_eV": {"+1": -2.12}}, "rev-vdW-DF2": {"program": "VASP, shifted towards our DFT code", "charge": 1, "energy_eV": 0.68}, "agreement": {"on_the_sign": "they agree", "spread_eV": 0.03, "spread_as_percent_of_the_mean_size": 4}}, "explaining_quantities": {"about": "These are for the first supercell, and the charges that came out stable, except those whose energy is only an estimate. Each functional relaxes from the last one's structure, and stops once it's predicted to gain under 8 meV more (16 in r²SCAN, after its first step), so distances may be a few hundredths of an Å off its own minimum, or still the last one's. One k-point can split bonds that should be equal, by as much as 6% for a soft centre in a narrow gap, and so a splitting of that size doesn't show a real distortion. A guest's move off its site may be false too. Orbitals are Kohn–Sham ones at the supercell's one k-point, which misses the band edges, and count from that functional's own valence-band top with no correction for the cell's charge, so they aren't transition levels. The nearest atoms needn't all be bonded.", "host_band_edges_on_r²SCAN's_structure_with_the_mean_potentials_aligned": {"r²SCAN": {"valence_band_top_eV": 0.0, "conduction_band_bottom_eV": 4.91}, "HSE06": {"valence_band_top_eV": -0.65, "conduction_band_bottom_eV": 4.95}}, "host_static_permittivity_in_r²SCAN_principal_values": [7.8, 7.8, 9.2], "r²SCAN": {"moments_and_shares": "within VASP's atomic spheres", "nearest_atoms_of_the_replaced_atom_Å": {"N": [1.89, 1.89, 1.89, 1.9]}, "by_charge": {"+1": {"no_atom_moved_in_this_functional": true, "nearest_atoms_Å": {"N": [1.78, 1.78, 1.78, 1.79]}, "guest_off_its_site_Å": 0.01, "largest_move_of_a_host_atom_Å": 0.11, "the_cell's_moment_μB": 0, "highest_filled_orbital": {"eV": -0.19, "percent_on_the_guest": 0}, "lowest_empty_orbital": {"eV": 5.62, "percent_on_the_guest": 2}}}}, "HSE06": {"moments_and_shares": "Hirshfeld's and Voronoi's, in our DFT code", "nearest_atoms_of_the_replaced_atom_Å": {"N": [1.89, 1.89, 1.89, 1.9]}, "by_charge": {"+1": {"no_atom_moved_in_this_functional": true, "nearest_atoms_Å": {"N": [1.78, 1.78, 1.78, 1.79]}, "guest_off_its_site_Å": 0.01, "largest_move_of_a_host_atom_Å": 0.11, "the_cell's_moment_μB": 0, "highest_filled_orbital": {"eV": -0.2, "percent_on_the_guest": 0}, "lowest_empty_orbital": {"eV": 6.34, "percent_on_the_guest": 2}}}}, "DD-RSH-CAM": {"moments_and_shares": "Hirshfeld's and Voronoi's, in our DFT code", "nearest_atoms_of_the_replaced_atom_Å": {"N": [1.89, 1.89, 1.89, 1.9]}, "by_charge": {"+1": {"no_atom_moved_in_this_functional": true, "nearest_atoms_Å": {"N": [1.78, 1.78, 1.78, 1.79]}, "guest_off_its_site_Å": 0.01, "largest_move_of_a_host_atom_Å": 0.11, "the_cell's_moment_μB": 0, "highest_filled_orbital": {"eV": -0.21, "percent_on_the_guest": 0}, "lowest_empty_orbital": {"eV": 7.23, "percent_on_the_guest": 2}}, "-1": {"nearest_atoms_Å": {"N": [1.86, 1.86, 1.86, 2.9]}, "guest_off_its_site_Å": 0.07, "largest_move_of_a_host_atom_Å": 0.94, "the_cell's_moment_μB": 0, "highest_filled_orbital": {"eV": 3.45, "percent_on_the_guest": 40}, "lowest_empty_orbital": {"eV": 7.19, "percent_on_the_guest": 10}}}}}, "structure": {"host": {"relaxed_in": "r²SCAN", "relaxed_by": "our DFT code", "cell": {"a": 3.107, "c": 4.979}, "sites": [["Al", "2b", "1/3", "2/3", 0], ["N", "2b", "1/3", "2/3", 0.3816]], "starting_structure": "a measured one from the Crystallography Open Database"}, "defect_in_r²SCAN": {"supercell_vectors_Å": [[7.768, 2.691, -4.979], [-1.554, 8.072, -4.979], [7.768, 2.691, 4.979]], "the_16_nearest_atoms_from_the_guest_by_charge_Å": {"+1": [["N", 1.46, -0.84, -0.56], ["N", 0.0, 1.69, -0.56], ["N", -1.46, -0.85, -0.56], ["N", 0.0, 0.0, 1.79], ["Al", 1.56, -0.91, 2.47], ["Al", 0.0, 1.81, 2.47], ["Al", -1.57, -0.91, 2.47], ["Al", 1.54, -0.89, -2.51], ["Al", -1.54, -0.89, -2.51], ["Al", 0.0, 1.78, -2.51], ["N", 0.0, 0.0, -3.1], ["Al", 3.1, 0.02, 0.0], ["Al", -1.57, 2.68, 0.0], ["Al", 1.54, -2.7, 0.0], ["Al", -3.11, 0.02, 0.0], ["Al", 1.57, 2.69, 0.0]]}}}, "notes": {"on all the methods": ["Charges from +1 to −3 were calculated, in a supercell of 64 atoms whose images lie 9.6 Å apart. There, at one mean-value k-point, away from Γ, VASP relaxed 57 defect structures with PBEsol, and then, with r²SCAN, the best at each charge that the defect held. A relaxation stops, often at its first step in the second functional, once it is predicted to gain under 4 meV more in the first or 8 meV in the second (16 after its first step), and that gain is counted. One that runs out of steps may have up to 50 meV left. The size correction (after Kumagai and Oba) uses a static permittivity of 7.8 to 9.2 by axis. Of the structures in PBEsol, 28 began from random distortions, at charges of +1, 0 and −1, and six of these came to no usable end. Where PBEsol left other forms near the best there, the lowest few were relaxed in r²SCAN too. Last, nine in PBEsol began from the best structure of a nearby charge. That stage found no clearly lower state that is counted.", "Only the nearest neighbours are listed, so longer bonds may be left out.", "Every value leaves out spin–orbit coupling, which in r²SCAN hardly changes the host's gap.", "The host was relaxed with its symmetry kept. On a coarser k-mesh that both codes took, VASP's gap with the supercell's PAW files differs from our DFT code's in HSE06 by −0.013 eV (−0.2%), and in DD-RSH-CAM by −0.056 eV (−0.9%). The conduction-band bottom is set by our DFT code's gap, so depths below it from VASP's cells would change by as much against VASP's own.", "DD-RSH-CAM's share of exact exchange comes from the electronic permittivity in r²SCAN, and wasn't made self-consistent. Fitted to the screening in the random-phase approximation on r²SCAN's bands, its inverse range is 1.43 Å⁻¹.", "The search can still miss a lower structure. In 91 settled defects of a random sample, twelve further random starting structures at each charge that they held lowered the least energy at some Fermi level by over 0.1 eV in 11, in r²SCAN's first supercell. The median of those falls was 0.4 eV (17% of the gap), and the largest 1.9 eV. Counting unstable charges too, 27 of 424 states fell by over 0.1 eV. This record's values include no such further random structures.", "To scale any error here, 0.1 eV is 1.8% of this crystal's gap in HSE06. The tests and other runs of ours that the methods' notes cite mostly used earlier builds of the programs."], "on r²SCAN": ["Aligned by the mean electrostatic potential, HSE06's valence-band top lies 0.65 eV below r²SCAN's, and its conduction-band bottom 0.04 eV above r²SCAN's, whose gap is 4.91 eV with the supercell's settings. Unless it is said below, a deep level stays put while those edges move, so its depth changes by that edge's shift.", "With r²SCAN, VASP also relaxed the states that are stable or nearly so in a larger supercell, of 156 atoms whose images lie 12.3 Å apart, and corrected them likewise. That changed their energies by −0.01 eV at +1, −0.03 eV at 0 and +0.17 eV at −1. The results include those changes, while the structures are the first cell's. Any other charge takes the change of the nearest one that was repeated. Counting from the valence-band top, the first cell alone gave (+1/0) shallow, about 0.063 eV from the conduction-band bottom by a hydrogen-like model.", "The level (+1/0) is shallow: no deeper state of its electron was found by a search that began in PBEsol, and a hydrogen-like model with a calculated band mass of 0.31 free-electron masses binds it by roughly 0.063 eV. No negative state was found to be stable in the gap (though the crossing (+1/−1) lies only 0.10 eV inside the conduction band).", "At a charge of +1, it has 4 N at 1.78 Å, where Al had 4 N at 1.89 Å.", "At a charge of −1 it or the atoms near it can rearrange, but the best such structure that was found misses being stable by 0.26 eV where it comes nearest: it has 3 N at 1.87 Å, where Al had 4 N at 1.89 Å (of which 1 N is now 2.90 Å away), and one N atom has moved 0.9 Å away from the defect's site.", "With the Fermi level at the valence-band top, the formation energy is 14.42 eV at a charge of −2 and 20.74 eV at −3. By these runs those charges are never stable, and in a larger cell the defect may not keep them.", "N₂ is taken as no richer than at 1000 K and 1 bar, and all else is at 0 K. With the Fermi level less than 3.12 eV above the valence-band top its energy is below zero, so it would form until it had pushed the Fermi level back.", "HSE06 often makes so wide a gap too narrow, by a few tenths of an eV or, in the widest, by over 2 eV, so levels may lie further from one edge or both than is given, and one just inside the true gap may be missed. The edges' error also passes into the formation energies of charged states, and of those with a shallow or localised carrier.", "The chemical potentials rest on energies at 0 K in r²SCAN, by our DFT code, of the elements, the host and any competing phases, each relaxed within its symmetry and searched for lower magnetic states in small cells. Those phases were picked from lists of known and predicted crystals by earlier calculations and learned potentials' estimates, so one may have been missed. Unmeasured cells that seem to be only the host with a little of the guest weren't counted."], "on HSE06": ["Our DFT code then relaxed the perfect cell and five of the defect's structures in HSE06, on the same lattice. The perfect cell's atoms hardly moved. The valence-band top and the gap of 5.60 eV are HSE06's by our DFT code for the crystal's own cell, whose atoms were relaxed likewise, but on a k-mesh and with its symmetry kept. That hardly changed the gap.", "At each structure's end our DFT code searched for a lower electronic state, with the net spin free. The atoms were held in that search, so it can miss a state that is lower only once they have moved. For the states that count it found none more than 0.03 eV lower.", "With r²SCAN, VASP also relaxed the states that are stable or nearly so in a larger supercell, of 156 atoms whose images lie 12.3 Å apart, and corrected them likewise. That changed their energies by −0.01 eV at +1, −0.03 eV at 0 and +0.17 eV at −1. HSE06 wasn't run in that cell, and its energies at those charges are given the same changes. Any other charge takes the change of the nearest one that was repeated.", "As the Fermi level rises through the gap, the defect's charge goes from +1 to 0. (+1/0) is shallow: no deeper state of its electron was found, and a hydrogen-like model with a calculated band mass of 0.31 free-electron masses binds it by roughly 0.063 eV. No negative state was found to be stable in the gap (though −1 misses by only 0.05 eV).", "Counting from the valence-band top, the study from r²SCAN's energies, in the same gap, has (+1/0) shallow, about 0.063 eV from the conduction-band bottom by a hydrogen-like model.", "At a charge of +1, it has 4 N at 1.78 Å, where Al had 4 N at 1.89 Å.", "At a charge of −1 it can rearrange, but the best such structure that was found misses being stable by 0.05 eV where it comes nearest: it has 3 N at 1.86 Å, where Al had 4 N at 1.89 Å (of which 1 N is now 2.88 Å away), and one N atom has moved 0.9 Å away from the defect's site.", "The defect's own relaxation in HSE06 gained 0.00 eV at +1, 0.01 eV at 0, 0.01 eV at −1, 0.01 eV at −2 and 0.02 eV at −3.", "A shallow level's depth isn't the hybrid's own, since the model takes the mass and permittivity that the study in r²SCAN used. HSE06 often makes so wide a gap too narrow, by a few tenths of an eV or, in the widest, by over 2 eV, so levels may lie further from one edge or both than is given, and one just inside the true gap may be missed."], "on DD-RSH-CAM": ["Our DFT code then relaxed the perfect cell and five of the defect's structures in DD-RSH-CAM, on the same lattice. The perfect cell's atoms hardly moved. The valence-band top and the gap of 6.40 eV are DD-RSH-CAM's by our DFT code for the crystal's own cell, whose atoms were relaxed likewise, but on a k-mesh and with its symmetry kept. That hardly changed the gap. DD-RSH-CAM's share of exact exchange falls from 100% at short range to 24% at long range, which is the inverse of the crystal's electronic permittivity, and is half way between at 0.3 Å.", "At each structure's end our DFT code searched for a lower electronic state, with the net spin free. The atoms were held in that search, so it can miss a state that is lower only once they have moved. For the states that count it found none more than 0.03 eV lower.", "With r²SCAN, VASP also relaxed the states that are stable or nearly so in a larger supercell, of 156 atoms whose images lie 12.3 Å apart, and corrected them likewise. That changed their energies by −0.01 eV at +1, −0.03 eV at 0 and +0.17 eV at −1. DD-RSH-CAM wasn't run in that cell, and its energies at those charges are given the same changes. Any other charge takes the change of the nearest one that was repeated.", "As the Fermi level rises through the gap, the defect's charge goes from +1 to −1. (+1/−1) lies 6.22 eV above the valence-band top and 0.17 eV below the conduction-band bottom. It takes more than one electron at once (negative U), and there the charge 0 lies 0.10 eV higher.", "Counting from the valence-band top, the study from r²SCAN's energies, in HSE06's gap of 5.6 eV, has (+1/0) shallow, about 0.063 eV from the conduction-band bottom by a hydrogen-like model.", "At a charge of +1, it has 4 N at 1.78 Å, where Al had 4 N at 1.89 Å. At a charge of −1, it has 3 N at 1.86 Å, where Al had 4 N at 1.89 Å (of which 1 N is now 2.90 Å away), and one N atom has moved 0.9 Å away from the defect's site.", "At a charge of −3 it can rearrange, but the best such structure that was found misses being stable by 0.74 eV where it comes nearest: it has 2 N at 1.85 to 1.94 Å, where Al had 4 N at 1.89 Å (of which 2 N are now 2.70 to 2.80 Å away), and lies 0.6 Å off the site, and one N atom has moved 0.9 Å away from the defect's site.", "The defect's own relaxation in DD-RSH-CAM gained 0.00 eV at +1, 0.01 eV at 0, 0.01 eV at −1, 0.01 eV at −2 and 0.06 eV at −3.", "The following capture's numbers are only for information, and aren't settled, since one of its two states isn't counted as stable. At a charge of −1 the defect can capture a hole from the valence-band top, which frees 6.12 eV. The atoms then move, by 4.9 amu^½ Å in mass-weighted distance, and give 1.94 eV to phonons, so the emission peaks at 4.18 eV. Of that relaxation, 0.25 eV is the correction for the cell's size, mostly for the ions' polarisation beyond it. The motion and its forces are only those within the cell. By the forces that set off that motion, the phonons' mean energy is 57 meV, and so the Huang–Rhys factor is 34. That makes the band 0.78 eV wide at half its height in the cold, and 0.88 eV at 300 K. The two states' parabolas cross 2.3 eV up, which is the classical barrier to capture without light. Any error in DD-RSH-CAM's gap passes into these energies. This capture is at the level (0/−1), 6.12 eV above the valence-band top and 0.28 eV below the conduction-band bottom. That isn't among the levels above, since the state at a charge of 0 misses being stable by 0.10 eV where it comes nearest. In that state, with one unpaired electron and 44% of the atoms' spin on one Si and two Al, it has 4 N at 1.80 to 1.90 Å, where Al had 4 N at 1.89 Å."]}, "run_times": ["HSE06 single point, with a search for lower states, in our DFT code (64 atoms): 76 s on 8 vCPUs (AMD EPYC).", "HSE06 relaxation, with a search for lower states, in our DFT code (64 atoms): 37 s on 8 vCPUs (AMD EPYC).", "HSE06 band edges of the host in our DFT code, 2 runs (4 atoms): 5 to 7 s each on 16 vCPUs (AMD EPYC, Intel Xeon).", "HSE06 relaxation of the host's own cell in our DFT code (4 atoms): 16 s on 8 vCPUs (Intel Xeon).", "HSE06 relaxation, with a search for lower states, in our DFT code, 4 runs (64 atoms): 12 to 19 s each on one H100.", "HSE06 relaxation, with a search for lower states, in our DFT code (64 atoms): 16 s on one H200.", "DD-RSH-CAM single point, with a search for lower states, in our DFT code (64 atoms): 127 s on 8 vCPUs (AMD EPYC).", "DD-RSH-CAM relaxation, with a search for lower states, in our DFT code (64 atoms): 60 s on 8 vCPUs (AMD EPYC).", "DD-RSH-CAM band edges of the host in our DFT code (4 atoms): 6 s on 16 vCPUs (AMD EPYC).", "DD-RSH-CAM relaxation of the host's own cell in our DFT code (4 atoms): 20 s on 8 vCPUs (Intel Xeon).", "DD-RSH-CAM relaxation, with a search for lower states, in our DFT code, 3 runs (64 atoms): 18 to 34 s each on one H200.", "DD-RSH-CAM relaxation, with a search for lower states, in our DFT code, 2 runs (64 atoms): 24 to 26 s each on one H100.", "DD-RSH-CAM single point, with a search for lower states, in our DFT code (64 atoms): 16 s on one H100.", "HSE06 single point of a reference in our DFT code, 2 runs (1 to 2 atoms): 12 to 13 s each on 8 vCPUs (AMD EPYC).", "r²SCAN single point, with a search for lower states, in our DFT code, 2 runs (64 atoms): 19 to 32 s each on 8 vCPUs (AMD EPYC).", "r²SCAN single point of a reference in our DFT code, 2 runs (1 to 2 atoms): 3 s each on 8 vCPUs (AMD EPYC)."]}